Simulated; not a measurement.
{"formula": "BaCaZr2O6", "space_group": "P4/mmm", "property": "spin–orbit splittings at the band edges", "method": {"name": "r²SCAN with spin–orbit coupling", "program": "dft", "known_error": "In our tests on 11 semiconductors with no atom heavier than tellurium, r²SCAN's split-off energies were typically 5% under the measured ones (in Carrier and Wei, arXiv:cond-mat/0403409), while its gaps are usually too narrow, and its spin splittings have had only one test against measurement (Sakano et al., arXiv:1205.3005)."}, "notes": ["The bands, and so the gap, were made self-consistent with spin–orbit coupling, with no atom moved.", "The crystal has an inversion, which with time reversal keeps every level twofold, so no band's spins are split.", "The remaining notes are on the crystal's structure and ground state.", "The gap in r²SCAN is typically 20 to 30% too narrow, by our tests."], "caution": "The crystal's structure or ground state is in some doubt; see the notes after the results.", "structure": {"cell": {"a": 4.158, "c": 8.312}, "sites": [["Ba", "1a", 0, 0, 0], ["Ca", "1b", 0, 0, 0.5], ["Zr", "2h", 0.5, 0.5, 0.2556], ["O", "1c", 0.5, 0.5, 0], ["O", "1d", 0.5, 0.5, 0.5], ["O", "4i", 0, 0.5, 0.2608]], "relaxed_in": "r²SCAN", "starting_structure": "a calculated one from the Materials Project"}, "values": {"r²SCAN_gap_without_the_coupling_eV": 3.81, "r²SCAN_gap_with_the_coupling_eV": 3.78, "valence_top_at": "M", "conduction_bottom_at": "Γ", "valence_spin_splitting_meV": 0, "valence_spin_splitting_coefficient_α_eV_Å": 0, "conduction_split_off_energy_eV": 0.076, "conduction_spin_splitting_meV": 0, "conduction_spin_splitting_coefficient_α_eV_Å": 0}, "ground_state": {"method": "r²SCAN", "program": "dft", "energy_above_hull_meV_per_atom": 98, "magnetic_order": "none"}, "notes_on_the_results": {"notes": ["Without the coupling, the conduction edge at Γ has three levels within 1.6 meV. With it, the second pair of levels there lies under 1 meV higher than the first, and the third 76 meV higher. That fits one threefold level which the crystal field has split, with a split-off energy of 76 meV, though the levels' orbitals weren't examined.", "Without the coupling, the valence edge isn't a threefold level that lies clear of the other bands, so it gets no split-off energy.", "The remaining notes are on the crystal's structure and ground state.", "Another structure of this formula, one from the Materials Project in space group Imm2, lies 54 meV per atom below the crystal."]}, "run_times": {"this_property": ["r²SCAN+SOC single point with band energies (10 atoms, 64 k-points, with a search for the band edges over many further k-points): 9 s on 16 vCPUs (Intel Xeon)."]}}